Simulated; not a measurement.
{"formula": "Ba8Hf3Sb4O24", "space_group": "I4/mmm", "property": "spin–orbit splittings at the band edges", "method": {"name": "r²SCAN with spin–orbit coupling", "program": "dft", "known_error": "In our tests on 11 semiconductors with no atom heavier than tellurium, r²SCAN's split-off energies were typically 5% under the measured ones (in Carrier and Wei, arXiv:cond-mat/0403409), while its gaps are usually too narrow, and its spin splittings have had only one test against measurement (Sakano et al., arXiv:1205.3005)."}, "notes": ["The bands, and so the gap, were made self-consistent with spin–orbit coupling, with no atom moved.", "The crystal has an inversion, which with time reversal keeps every level twofold, so no band's spins are split.", "Coordinates of k are in the reciprocal axes of the conventional cell.", "The remaining notes are on the crystal's structure and ground state.", "The gap in r²SCAN is typically 20 to 30% too narrow, by our tests."], "values": {"r²SCAN_gap_without_the_coupling_eV": 4.16, "r²SCAN_gap_with_the_coupling_eV": 4.16, "valence_top_at": "zone-boundary point k = (0, 0, 1)", "conduction_bottom_at": "Γ", "valence_spin_splitting_meV": 0, "valence_spin_splitting_coefficient_α_eV_Å": 0, "conduction_spin_splitting_meV": 0, "conduction_spin_splitting_coefficient_α_eV_Å": 0}, "structure": {"cell": {"a": 8.256, "c": 16.635}, "sites": [["Ba", "16m", 0.2336, 0.2336, 0.3816], ["Hf", "2a", 0, 0, 0], ["Hf", "4d", 0, 0.5, 0.25], ["Sb", "4c", 0, 0.5, 0], ["Sb", "4e", 0, 0, 0.2424], ["O", "4e", 0, 0, 0.1247], ["O", "4e", 0, 0, 0.3575], ["O", "8g", 0, 0.5, 0.1243], ["O", "8i", 0.2518, 0, 0], ["O", "8j", 0.2298, 0.5, 0], ["O", "16n", 0, 0.2468, 0.2436]], "relaxed_in": "r²SCAN", "starting_structure": "a guess, made by putting other elements into another crystal's structure, and relaxing or resizing it with learned potentials"}, "ground_state": {"method": "r²SCAN", "program": "dft", "energy_above_hull_meV_per_atom": 0, "magnetic_order": "none"}, "notes_on_the_results": {"notes": ["Without the coupling, neither edge is a threefold level that lies clear of the other bands, so no split-off energy is given."]}, "run_times": {"this_property": ["r²SCAN+SOC single point with band energies (39 atoms, 16 k-points, with a search for the band edges over many further k-points): 66 s on 16 vCPUs (AMD EPYC)."]}}